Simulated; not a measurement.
{"formula": "Rb3PaU3Te8", "space_group": "R-3m", "property": "electric field gradients and quadrupole couplings", "method": {"name": "r²SCAN+rVV10", "program": "dft", "known_error": "In our tests on 74 crystals, none a known magnet or with a U, 83 quadrupole couplings lay typically 10% from the measured ones, but small ones can be far off, and in four salts with nearly degenerate d orbitals Fe's Mössbauer splittings were mostly 1.6 to 3 times too large."}, "notes": ["The gradients are for atoms at rest. Vzz is the tensor's principal value of largest size. A coupling is the size of eQVzz/h, for the isotope's tabulated quadrupole moment Q (Stone, IAEA, INDC(NDS)-0833, 2021). A site's number counts its element's sites in the structure's order.", "Spin–orbit coupling is left out, which can move the gradients at and beside Pa, U and Te. In our tests it moved some heavy elements' by next to nothing, and Bi's in Bi₂Se₃ by over half.", "The remaining notes are on the crystal's structure and ground state.", "Few compounds of Pa have been made, so a missing competing phase is likelier than usual.", "A partly filled 5f shell has several states in r²SCAN, and a calculation can end in one that is up to 0.1 eV per atom above the lowest, with another gap and another ranking of the magnetic orders.", "The ground state's moments on protactinium and uranium are the spins alone, without the orbital moments that spin–orbit coupling brings. The real moments on protactinium and uranium, and their order, may be quite different, or they may vanish.", "r²SCAN+rVV10 can choose the wrong magnetic order, or give one to a crystal that really has none."], "caution": "The crystal's structure or ground state is in some doubt; see the notes after the results.", "values": {"sites": {"Rb": {"Vzz_1e21_V_per_m2": -2.94, "asymmetry": 0.3, "Vzz_axis": "along c", "isotope": "87Rb", "quadrupole_coupling_size_MHz": 9.49, "highest_NQR_line_MHz": 4.82}, "Pa": {"Vzz_1e21_V_per_m2": null}, "U": {"Vzz_1e21_V_per_m2": null}, "Te1": {"Vzz_1e21_V_per_m2": 2.11, "asymmetry": 0.1}, "Te2": {"Vzz_1e21_V_per_m2": 1.43, "asymmetry": 0.18}}}, "structure": {"cell": {"a": 9.101, "c": 25.687}, "sites": [["Rb", "9d", 0.5, 0, 0.5], ["Pa", "3a", 0, 0, 0], ["U", "9e", 0.5, 0, 0], ["Te", "6c", 0, 0, 0.2641], ["Te", "18h", 0.1641, 0.8359, 0.0679]], "relaxed_in": "r²SCAN+rVV10", "starting_structure": "a calculated one from the Alexandria database"}, "ground_state": {"method": "r²SCAN+rVV10", "program": "dft", "energy_above_hull_meV_per_atom": 14, "magnetic_order": "ferrimagnetic", "kind_of_order_is_decided_in_this_method": false}, "notes_on_the_results": {"notes": ["In 10²¹ V/m², Vzz comes out as +2.93 (asymmetry 0.07) at Pa and +3.82 (asymmetry 0.45) at U. That isn't given as a value, since the f shell may be partly filled, and this calculation can't be relied on for which of its orbitals are filled.", "The gradients are those of the magnetic state, whose order, uneven filling of the orbitals or slight distortion can give a site a gradient or an asymmetry that the structure's symmetry forbids. Where it makes a site's atoms differ, the largest is given. Vzz runs from +0.85 to +1.43 at Te2. An NQR line leaves out the hyperfine field of that order, which would split it.", "The remaining notes are on the crystal's structure and ground state.", "The magnetic order is undecided, since the lowest states are too close to rank with confidence.", "Spin–orbit coupling, which is left out, splits the 5f bands of protactinium and uranium, and may change the band gap markedly.", "In r²SCAN+rVV10, a gap as narrow as this crystal's is often half the real one, or less."]}, "run_times": {"this_property": ["r²SCAN+rVV10 single point with electric field gradients, with its SCF unconverged, 2 runs (15 atoms, 196 k-points, spin-polarised): 15 to 27 min each on 16 vCPUs (Intel Xeon).", "r²SCAN+rVV10 single point with electric field gradients (15 atoms, 196 k-points, spin-polarised): 95 min on 32 vCPUs (Intel Xeon).", "Together these used 62 vCPU-hours."]}}